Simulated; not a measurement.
{"formula": "Li5AlSi2O8", "space_group": "C2", "property": "band gap", "method": {"name": "HSE06, without phonons or spin–orbit coupling, but for the values that name the coupling", "program": "dft"}, "notes": ["Coordinates of k are in the reciprocal axes of the conventional cell."], "structure": {"cell": {"a": 7.199, "b": 7.23, "c": 6.228, "beta": 90.14}, "sites": [["Li", "2a", 0, 0, 0], ["Li", "2a", 0, 0.3551, 0], ["Li", "2b", 0, 0.3668, 0.5], ["Li", "4c", 0.1917, 0.6501, 0.761], ["Al", "2b", 0, 0.9964, 0.5], ["Si", "4c", 0.1757, 0.6673, 0.2468], ["O", "4c", 0.0273, 0.5021, 0.2517], ["O", "4c", 0.0492, 0.8607, 0.2744], ["O", "4c", 0.1862, 0.153, 0.5376], ["O", "4c", 0.2003, 0.1762, 0.9657]], "relaxed_in": "r²SCAN", "starting_structure": "a calculated one from the Materials Project"}, "values": {"band_gap_eV": 6.59, "gap_type": "indirect", "valence_top_at": "zone-boundary point k = (0, 1, 0.5)", "conduction_bottom_at": "Γ", "least_direct_gap_eV": 6.63, "least_direct_gap_at": "Γ", "band_gap_with_spin_orbit_eV": 6.59}, "ground_state": {"method": "r²SCAN", "program": "dft", "energy_above_hull_meV_per_atom": 17, "band_gap_eV": 5.49, "magnetic_order": "none"}, "notes_on_the_results": {"notes": ["Spin–orbit coupling doesn't change the gap in r²SCAN on this structure, and so is taken not to change HSE06's."], "on_the_method": {"known_error": "In our tests on 19 crystals other than halides to which it gave over 6 eV, HSE06 missed the measured gap, mostly an edge of absorption, by 0.65 eV on average, and was usually too narrow."}}, "run_times": {"this_property": ["HSE06 single point with band energies (16 atoms, 32 k-points, bands at 1 k-point): 18 s on 16 vCPUs (Intel Xeon).", "r²SCAN+SOC single point with band energies (16 atoms, 64 k-points, with a search for the band edges over many further k-points): 33 s on 16 vCPUs (Intel Xeon).", "Together these used 14 vCPU-minutes.", "Of these, the runs added for a study of the band edges with spin–orbit coupling (methods run: r²SCAN+SOC) used 8.8 vCPU-minutes.", "A calculation may also rest on runs that weren't added for it."]}}